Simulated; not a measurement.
{"formula": "Ti3MnAl2", "space_group": "Cmmm", "property": "plasma frequency and Fermi velocity", "method": {"name": "r²SCAN", "program": "The DFT code and BoltzTraP2 26.3.1", "known_error": "In our tests on 28 metals, its plasma frequencies missed the measured ones by 13% in the median and were mostly too high, most of all in the magnets Fe and FeSn, at 1.7 and 2.6 times the measured."}, "notes": ["BoltzTraP2 interpolated the bands from 1296 irreducible k-points. The sums over the Fermi surface are at 300 K, without spin–orbit coupling. The plasma frequency is Drude's, unscreened. All electrons are taken to have one mean free path λ, which isn't calculated. Correlations that make electrons heavier are left out.", "These are the figures of the magnetic order that is given, and can change much with that order."], "caution": "The crystal's structure or ground state is in some doubt; see the notes after the results.", "structure": {"cell": {"a": 4.423, "b": 13.212, "c": 6.165}, "sites": [["Ti", "4k", 0, 0, 0.2409], ["Ti", "8n", 0, 0.3268, 0.2309], ["Mn", "4i", 0, 0.1633, 0], ["Al", "2b", 0.5, 0, 0], ["Al", "2c", 0.5, 0, 0.5], ["Al", "4j", 0, 0.1644, 0.5]], "relaxed_in": "r²SCAN", "starting_structure": "a calculated one from the Alexandria database"}, "values": {"plasma_frequency_eV": 2.0, "rms_fermi_velocity_1e5_m_per_s": 2.28, "resistivity_times_mean_free_path_1e-16_ohm_m2": 30.6, "lowest_plasma_frequency_eV": 1.71, "highest_plasma_frequency_eV": 2.24, "resistivity_times_mean_free_path_along_best_axis_1e-16_ohm_m2": 24.3, "resistivity_times_mean_free_path_along_worst_axis_1e-16_ohm_m2": 40.1, "spin_polarisation_of_current_percent": 30}, "ground_state": {"method": "r²SCAN", "program": "dft", "energy_above_hull_meV_per_atom": 96, "magnetic_order": "ferrimagnetic"}, "notes_on_the_results": {"notes": ["The plasma frequency is 2.24 eV along a, 2.01 along b and 1.71 along c, with a root mean square of 2.00.", "The resistivity times λ is 24.3 × 10⁻¹⁶ Ω m² along a, 31.2 along b and 40.1 along c, with a harmonic mean of 30.6.", "The mean plasma frequency is 1.61 eV for the majority spin and 1.18 eV for the minority spin, which add in squares. In these sums the two spins have 0.32 and 0.12 states per eV and atom, with root-mean-square velocities of 2.15 and 2.63 × 10⁵ m/s. With one relaxation time, the current's spin polarisation is 30%, in favour of the majority spin.", "The remaining notes are on the crystal's structure and ground state.", "DFT often gives a metal weak moments that the real one lacks, so this one's may not be real."]}, "run_times": {"this_property": ["r²SCAN single point with band energies, 8 runs (12 atoms, 480 k-points, spin-polarised): from 16 s (bands at 88 k-points) to 43 s (bands at 648 k-points) on 16 vCPUs (AMD EPYC), summing to 3.9 min.", "BoltzTraP2, band interpolation and Boltzmann transport, 4 runs (12 atoms): from 9 s (15 bands, 478 irreducible k-points) to 26 s (15 bands, 1,296 irreducible k-points) on 4 vCPUs (Intel Xeon), summing to 57 s.", "Together these used 66 vCPU-minutes."]}}